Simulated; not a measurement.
{"material": "Ti on GaSb(001)", "family": "semiconductors under one contact", "design": {"semiconductor": "GaSb", "face": "(001)", "contact": "Ti"}, "name": "Ti on GaSb(001)", "semiconductor": "GaSb", "semiconductor_face": "(001)", "contact": "Ti", "contact_structure": "hcp", "contact_space_group": "P6_3/mmc", "spin": "none, so any magnetic order is left out", "terminating_element": null, "segregated_element": null, "method": "Periodic cells of alternating semiconductor and contact, each with two interfaces and its own orientation of the contact, which takes the strain. The learned potential PET-MAD chose each cell's endings and arrangement. Our DFT code then relaxed all but the semiconductor's middle in r²SCAN (PAW, 480 eV). A barrier joins r²SCAN's Fermi level to the bulk's HSE06 band edges through the electrostatic potential in that middle, with spin–orbit coupling in the valence edge. It and the interface energy are means of the cell's two interfaces. The interface energy is against the bulk semiconductor and the strained contact, whose strain energy is the learned potential's, at the chemical potentials given, and against the pure element for any added atoms. A relaxation has settled once its forces are under 0.12 eV/Å and the next step promises under 0.03 eV, or once they are under 0.35 eV/Å and two steps have gained under 0.03 eV.", "check_against_measurements": {"summary": "The calculated electron barriers were compared with 84 published values, for cleanly laid metals and a few silicides on 16 semiconductors, and their difference between two semiconductors under one contact was 0.42 eV off (root mean square), or 0.38 eV without two partly finished cases. Diamond, SiC, GaN and ZnO were then set aside, as their barriers had been 0.6 to 1.2 eV off in separate checks of changing the contact, and on the other eleven it was 0.30 eV off, against 0.58 eV for predicting none, with barriers that were 0.16 eV too low on average, and nearly 0.4 eV on ZnS, ZnTe and CdTe. The difference between two contacts on one III–V crystal was worse than predicting none, and so was that between two nitrides or other such compounds on Si or Ge. On Ge, counting a later comparison, six of the seven contacts that were calculated under 0.35 eV measure 0.49 to 0.60. The ordered alloys, InAs, GaSb, AlSb, AlP, BP, BAs, BeTe, CdSe, the polar faces of CdS, compound contacts on any of these but Si and Ge, hole barriers, interface energies and the effect of changing the face are unchecked.", "properties": {"electron barrier": {"bar": "missed, with an error in a change of 0.42 eV, against a bar of 0.40 and 1.50 for predicting no change, once two partly finished cases are counted", "least_change_taken_as_resolved": "0.45 eV"}}, "failed": {"a barrier's change between two contacts on one III–V crystal": "an error in a change of 0.22 eV, against a bar of 0.40 and 0.17 for predicting no change", "a barrier's change between two nitrides or other such compounds on Si or Ge": "an error in a change of 0.36 eV, against a bar of 0.40 and 0.26 for predicting no change"}}, "notes": ["every interface is clean and at 0 K; the search lets the outer 3 to 4 Å of each crystal mix, which for a reactive metal can take up most or all of the contact, as that may be only 11 Å thick", "the search is short and can miss the lowest arrangement, and the barriers have no image lowering or band bending", "the k-mesh is shifted to leave out the zone's centre, so states at a band's very edge aren't sampled; a negative barrier means that the Fermi level lies in the band, and its size is rough", "VASP supplied the band edges' small steps from the k-mesh to the true extrema, and the spin–orbit shift"], "caution": "Some of these results are doubtful; see the notes after them.", "electron_barrier_eV": 0.34, "hole_barrier_eV": 0.19, "hse06_band_gap_eV": 0.54, "interface_energy_J_per_m2": -0.1, "values_are": "means over the cells", "cells_without_a_result": 0, "barrier_standard_error_eV": 0.07, "barrier_standard_error_is": "from the 0.14 eV by which such a contact's cells usually scatter", "chemical_potentials_against_the_elements_eV": {"Ga": -0.23, "Sb": -0.23, "Ti": 0.0}, "cells": [{"contact_face": "(10-10)", "contact_strains_percent": [4.5, -0.9], "area_angstrom2": 56.4, "formula": "Ga24Sb27Ti42", "electron_barrier_eV": 0.29, "hole_barrier_eV": 0.25, "interface_energy_J_per_m2": -0.12, "rough_electron_barriers_at_the_semiconductors_upper_and_lower_faces_from_the_field_in_its_middle_eV": [0.45, 0.13], "k_mesh": [6, 4, 1], "largest_force_eV_per_angstrom": 0.074, "relaxation_settled": true, "thickest_mixed_layer_angstrom": 3.4, "contact_atoms": 42, "contact_atoms_over_3.6_angstrom_from_the_semiconductors": 18, "structure_from_the_learned_potential": {"lattice_angstrom": [[4.336, 4.336, 0.0], [-8.672, 4.336, 0.0], [-2.167, -0.457, 38.162]], "species": ["Ti", "Ti", "Ti", "Ti", "Ga", "Ti", "Ti", "Ti", "Ti", "Sb", "Ga", "Ti", "Sb", "Sb", "Ti", "Ga", "Sb", "Sb", "Sb", "Ga", "Ga", "Ga", "Sb", "Sb", "Sb", "Ga", "Ga", "Ga", "Sb", "Sb", "Sb", "Ga", "Ga", "Ga", "Sb", "Sb", "Sb", "Ga", "Ga", "Ga", "Sb", "Sb", "Sb", "Ga", "Ga", "Ga", "Sb", "Sb", "Sb", "Ga", "Ga", "Ga", "Sb", "Sb", "Sb", "Ga", "Ga", "Ti", "Ti", "Sb", "Ga", "Ti", "Ti", "Sb", "Sb", "Ti", "Ti", "Ti", "Ti", "Ti", "Ti", "Ti", "Ti", "Ti", "Ti", "Ti", "Ti", "Ti", "Ti", "Ti", "Ti", "Ti", "Ti", "Ti", "Ti", "Ti", "Ti", "Ti", "Ti", "Ti", "Ti", "Ti", "Ti"], "cartesian_positions_angstrom": [[2.074, 4.297, -15.686], [-0.417, 1.988, -15.572], [-3.521, 5.175, -15.352], [-5.722, 2.958, -15.215], [-2.992, 2.511, -14.902], [-0.491, 4.611, -14.874], [-6.311, 6.194, -14.498], [-4.107, 8.293, -14.385], [2.062, 4.719, -12.985], [0.003, 2.241, -12.826], [-6.187, 4.124, -12.763], [-2.175, 3.975, -12.78], [-3.943, 6.066, -12.72], [-0.256, 6.295, -12.582], [-4.344, 8.465, -11.383], [-6.337, 6.64, -11.293], [2.065, 5.17, -10.042], [-2.138, 3.846, -9.992], [-6.415, 4.306, -9.907], [4.238, 4.383, -8.496], [-0.009, 4.337, -8.485], [-4.193, 4.3, -8.387], [-4.34, 6.536, -6.946], [0.039, 2.182, -6.91], [-0.03, 6.47, -6.88], [-2.168, 2.168, -5.366], [-2.168, 6.504, -5.366], [2.168, 2.168, -5.366], [-2.168, 4.336, -3.833], [-6.504, 4.336, -3.833], [2.168, 4.336, -3.833], [4.336, 4.336, -2.3], [0.0, 4.336, -2.3], [-4.336, 4.336, -2.3], [0.0, 2.168, -0.766], [0.0, 6.504, -0.766], [-4.336, 6.504, -0.766], [-2.168, 6.504, 0.766], [2.168, 2.168, 0.766], [-2.168, 2.168, 0.766], [-6.504, 4.336, 2.3], [2.168, 4.336, 2.3], [-2.168, 4.336, 2.3], [0.0, 4.336, 3.833], [-4.336, 4.336, 3.833], [0.0, 0.0, 3.833], [0.0, 6.504, 5.366], [-4.336, 6.504, 5.366], [0.0, 2.168, 5.366], [2.136, 2.121, 6.959], [-2.156, 2.084, 6.907], [-2.145, 6.529, 6.86], [-2.227, 4.355, 8.354], [2.314, 4.31, 8.5], [-6.679, 4.22, 8.544], [-4.49, 5.287, 9.716], [0.111, 4.61, 9.902], [-4.424, 8.139, 10.503], [-2.08, 5.527, 10.964], [1.152, 2.025, 11.095], [-4.2, 2.839, 11.086], [-5.627, 4.656, 12.368], [-0.376, 3.825, 12.607], [-2.345, 1.456, 12.692], [-3.519, 6.96, 12.817], [-3.062, 4.153, 13.435], [2.383, 3.025, 13.456], [0.239, 0.922, 13.527], [-0.859, 6.325, 13.514], [-6.533, 3.926, 15.158], [-1.202, 2.792, 15.167], [1.024, 4.931, 15.245], [-4.454, 6.04, 15.295], [1.448, 2.173, 15.979], [-1.74, 5.411, 15.989], [-3.96, 3.303, 16.004], [3.71, 4.383, 16.07], [-5.558, 4.941, 17.754], [-0.095, 3.817, 17.718], [-3.302, 7.123, 17.74], [-2.265, 1.71, 17.69], [-2.821, 4.42, 18.477], [2.684, 3.299, 18.509], [-0.637, 6.567, 18.452], [0.411, 1.121, 18.596], [-4.463, 5.95, 20.351], [1.009, 4.872, 20.096], [-6.682, 3.828, 20.279], [-1.272, 2.692, 20.286], [-1.702, 5.537, 20.917], [3.71, 4.38, 21.208], [-3.96, 3.275, 20.891], [1.58, 2.22, 21.073]]}, "structure_relaxed_in_r2scan": {"lattice_angstrom": [[4.336, 4.336, 0.0], [-8.672, 4.336, 0.0], [-2.149, -0.302, 38.072]], "species": ["Ti", "Ti", "Ti", "Ti", "Ga", "Ti", "Ti", "Ti", "Ti", "Sb", "Ga", "Ti", "Sb", "Sb", "Ti", "Ga", "Sb", "Sb", "Sb", "Ga", "Ga", "Ga", "Sb", "Sb", "Sb", "Ga", "Ga", "Ga", "Sb", "Sb", "Sb", "Ga", "Ga", "Ga", "Sb", "Sb", "Sb", "Ga", "Ga", "Ga", "Sb", "Sb", "Sb", "Ga", "Ga", "Ga", "Sb", "Sb", "Sb", "Ga", "Ga", "Ga", "Sb", "Sb", "Sb", "Ga", "Ga", "Ti", "Ti", "Sb", "Ga", "Ti", "Ti", "Sb", "Sb", "Ti", "Ti", "Ti", "Ti", "Ti", "Ti", "Ti", "Ti", "Ti", "Ti", "Ti", "Ti", "Ti", "Ti", "Ti", "Ti", "Ti", "Ti", "Ti", "Ti", "Ti", "Ti", "Ti", "Ti", "Ti", "Ti", "Ti", "Ti"], "cartesian_positions_angstrom": [[2.124, 4.276, -15.654], [-0.446, 1.938, -15.489], [-3.765, 4.915, -15.306], [-5.94, 2.604, -15.172], [-3.094, 2.369, -14.809], [-0.412, 4.476, -14.835], [-6.376, 6.218, -14.472], [-4.104, 8.283, -14.348], [2.112, 4.68, -12.955], [-0.005, 2.227, -12.746], [-6.072, 4.07, -12.876], [-2.211, 3.882, -12.805], [-3.886, 6.013, -12.739], [-0.312, 6.142, -12.524], [-4.356, 8.378, -11.418], [-6.314, 6.595, -11.257], [2.116, 5.142, -9.984], [-2.132, 3.819, -10.001], [-6.438, 4.258, -9.912], [4.266, 4.406, -8.452], [-0.017, 4.36, -8.472], [-4.199, 4.324, -8.397], [-4.345, 6.539, -6.929], [0.04, 2.208, -6.898], [-0.026, 6.497, -6.88], [-2.168, 2.168, -5.366], [-2.168, 6.504, -5.366], [2.168, 2.168, -5.366], [-2.168, 4.336, -3.833], [-6.504, 4.336, -3.833], [2.168, 4.336, -3.833], [4.336, 4.336, -2.3], [0.0, 4.336, -2.3], [-4.336, 4.336, -2.3], [0.0, 2.168, -0.766], [0.0, 6.504, -0.766], [-4.336, 6.504, -0.766], [-2.168, 6.504, 0.766], [2.168, 2.168, 0.766], [-2.168, 2.168, 0.766], [-6.504, 4.336, 2.3], [2.168, 4.336, 2.3], [-2.168, 4.336, 2.3], [0.0, 4.336, 3.833], [-4.336, 4.336, 3.833], [0.0, 0.0, 3.833], [0.0, 6.504, 5.366], [-4.336, 6.504, 5.366], [0.0, 2.168, 5.366], [2.144, 2.09, 6.978], [-2.163, 2.074, 6.879], [-2.142, 6.502, 6.865], [-2.236, 4.322, 8.32], [2.272, 4.31, 8.472], [-6.694, 4.165, 8.615], [-4.442, 5.352, 9.627], [0.078, 4.605, 9.899], [-4.457, 8.196, 10.463], [-2.125, 5.475, 10.975], [1.041, 2.047, 11.045], [-4.186, 2.742, 10.965], [-5.767, 4.562, 12.007], [-0.436, 3.825, 12.639], [-2.411, 1.43, 12.626], [-3.588, 6.963, 12.74], [-3.183, 4.089, 13.385], [2.297, 2.95, 13.398], [0.149, 0.918, 13.506], [-0.958, 6.305, 13.445], [-6.463, 4.041, 14.98], [-1.274, 2.893, 15.144], [0.991, 5.02, 15.169], [-4.454, 6.129, 15.249], [1.404, 2.254, 15.912], [-1.728, 5.544, 15.987], [-3.947, 3.379, 16.004], [3.732, 4.467, 16.052], [-5.623, 4.999, 17.665], [-0.112, 3.896, 17.701], [-3.32, 7.188, 17.69], [-2.308, 1.745, 17.659], [-2.86, 4.441, 18.439], [2.66, 3.343, 18.44], [-0.668, 6.624, 18.44], [0.336, 1.2, 18.564], [-4.454, 6.068, 20.219], [1.048, 4.958, 20.043], [-6.656, 3.934, 20.153], [-1.29, 2.805, 20.313], [-1.745, 5.602, 20.886], [3.736, 4.484, 21.163], [-4.008, 3.367, 20.932], [1.609, 2.288, 21.014]]}}, {"contact_face": "(0001)", "contact_strains_percent": [2.4, -1.5], "area_angstrom2": 112.8, "formula": "Ga42Sb49Ti82", "electron_barrier_eV": 0.41, "hole_barrier_eV": 0.12, "interface_energy_J_per_m2": -0.1, "depth_of_the_deepest_atom_whose_bonding_differs_from_the_bulks_angstrom": 4.5, "k_mesh": [4, 2, 1], "largest_force_eV_per_angstrom": 0.077, "relaxation_settled": true, "thickest_mixed_layer_angstrom": 2.5, "contact_atoms": 82, "contact_atoms_over_3.6_angstrom_from_the_semiconductors": 37, "structure_from_the_learned_potential": {"lattice_angstrom": [[-8.672, 0.0, 0.0], [-4.336, -13.008, 0.0], [-3.322, -4.709, 35.255]], "species": ["Ti", "Ti", "Ti", "Ti", "Ti", "Ti", "Ti", "Ti", "Ti", "Ti", "Ti", "Ti", "Ti", "Ti", "Ti", "Sb", "Sb", "Ti", "Sb", "Ti", "Ti", "Ti", "Ti", "Ti", "Sb", "Sb", "Sb", "Ti", "Ti", "Ti", "Ga", "Ga", "Ga", "Ga", "Ga", "Ga", "Sb", "Sb", "Sb", "Sb", "Sb", "Sb", "Ga", "Ga", "Ga", "Ga", "Ga", "Ga", "Sb", "Sb", "Sb", "Sb", "Sb", "Sb", "Ga", "Ga", "Ga", "Ga", "Ga", "Ga", "Sb", "Sb", "Sb", "Sb", "Sb", "Sb", "Ga", "Ga", "Ga", "Ga", "Ga", "Ga", "Sb", "Sb", "Sb", "Sb", "Sb", "Sb", "Ga", "Ga", "Ga", "Ga", "Ga", "Ga", "Sb", "Sb", "Sb", "Sb", "Sb", "Sb", "Ga", "Ga", "Ga", "Ga", "Ga", "Ga", "Sb", "Sb", "Sb", "Sb", "Sb", "Sb", "Ga", "Ga", "Ga", "Ti", "Ga", "Sb", "Ga", "Sb", "Ga", "Sb", "Sb", "Ti", "Ti", "Ti", "Ti", "Sb", "Sb", "Ti", "Sb", "Ti", "Ti", "Ti", "Ti", "Ti", "Ti", "Ti", "Ti", "Ti", "Ti", "Ti", "Ti", "Ti", "Ti", "Ti", "Ti", "Ti", "Ti", "Ti", "Ti", "Ti", "Ti", "Ti", "Ti", "Ti", "Ti", "Ti", "Ti", "Ti", "Ti", "Ti", "Ti", "Ti", "Ti", "Ti", "Ti", "Ti", "Ti", "Ti", "Ti", "Ti", "Ti", "Ti", "Ti", "Ti", "Ti", "Ti", "Ti", "Ti", "Ti", "Ti", "Ti"], "cartesian_positions_angstrom": [[-0.673, -0.994, -13.23], [-2.156, -3.82, -13.339], [-6.579, -11.698, -13.331], [-6.532, -0.928, -13.342], [-4.994, -3.84, -13.123], [-8.084, -8.739, -13.039], [-6.442, -6.272, -13.034], [-10.975, -8.902, -13.018], [-9.398, -6.238, -12.911], [-9.418, -11.444, -12.965], [-12.388, -11.476, -12.92], [-3.648, -6.319, -12.907], [-5.298, -8.973, -12.817], [-3.61, -1.262, -12.765], [-7.953, -3.61, -12.76], [-1.248, -2.445, -11.007], [-7.442, -10.456, -10.986], [-7.926, -0.313, -10.868], [-6.058, -2.391, -10.922], [-9.251, -12.854, -10.68], [-5.071, -5.185, -10.706], [-3.747, -7.876, -10.618], [-6.438, -12.931, -10.708], [-2.142, -5.035, -10.676], [-10.939, -10.671, -10.559], [-9.623, -7.793, -10.536], [-7.869, -5.304, -10.481], [-6.67, -7.89, -10.523], [-4.867, -10.592, -10.058], [-3.67, -2.272, -9.783], [-3.551, -4.596, -8.468], [-5.074, -12.962, -8.457], [-5.204, -8.52, -8.386], [-7.763, -12.985, -8.374], [-9.476, -4.412, -8.262], [-7.953, -8.59, -8.224], [-8.683, -6.487, -6.792], [-8.695, -2.132, -6.992], [-4.333, -6.529, -6.871], [-4.258, -2.243, -6.976], [-8.644, -10.871, -6.956], [-4.406, -10.782, -6.989], [-6.504, -10.84, -5.366], [-6.504, -6.504, -5.366], [-10.84, -10.84, -5.366], [-2.168, -6.504, -5.366], [-2.168, -2.168, -5.366], [-6.504, -2.168, -5.366], [-6.504, -8.672, -3.833], [-6.504, -4.336, -3.833], [-10.84, -8.672, -3.833], [-2.168, -4.336, -3.833], [-2.168, 0.0, -3.833], [-6.504, 0.0, -3.833], [0.0, 0.0, -2.3], [-4.336, -8.672, -2.3], [-4.336, 0.0, -2.3], [-8.672, -8.672, -2.3], [-8.672, -4.336, -2.3], [-4.336, -4.336, -2.3], [-4.336, -10.84, -0.766], [-4.336, -6.504, -0.766], [-8.672, -10.84, -0.766], [-8.672, -6.504, -0.766], [-8.672, -2.168, -0.766], [-4.336, -2.168, -0.766], [-6.504, -2.168, 0.766], [-10.84, -10.84, 0.766], [-2.168, -2.168, 0.766], [-6.504, -10.84, 0.766], [-6.504, -6.504, 0.766], [-2.168, -6.504, 0.766], [-6.504, 0.0, 2.3], [-10.84, -8.672, 2.3], [-2.168, 0.0, 2.3], [-6.504, -8.672, 2.3], [-6.504, -4.336, 2.3], [-2.168, -4.336, 2.3], [-4.336, -4.336, 3.833], [-4.336, 0.0, 3.833], [-8.672, -4.336, 3.833], [0.0, 0.0, 3.833], [-4.336, -8.672, 3.833], [-8.672, -8.672, 3.833], [-4.336, -2.168, 5.366], [-8.672, -10.84, 5.366], [-8.672, -2.168, 5.366], [-4.336, -10.84, 5.366], [-4.336, -6.504, 5.366], [-8.672, -6.504, 5.366], [-2.177, -6.332, 6.9], [-2.173, -2.152, 6.925], [-6.524, -6.439, 6.856], [-6.547, -2.227, 6.987], [-10.76, -10.955, 6.971], [-6.512, -10.914, 6.864], [-10.345, -8.555, 8.243], [-6.561, -8.701, 8.272], [-6.172, -12.987, 8.46], [-2.398, -4.224, 8.546], [-6.743, -4.472, 8.547], [-6.578, -0.097, 8.624], [-4.118, -8.492, 9.088], [-4.646, -4.071, 10.196], [-9.009, -4.948, 10.127], [-4.313, -12.746, 10.485], [-5.034, -1.278, 10.62], [-8.132, -2.372, 10.937], [-9.612, -7.772, 10.781], [-3.772, -6.655, 10.966], [-7.217, -12.843, 10.912], [-7.466, -9.558, 10.934], [-3.628, -10.161, 11.069], [-9.925, -5.844, 12.696], [-5.652, -3.073, 12.697], [-9.721, -10.829, 12.621], [-5.469, -8.427, 12.877], [-7.003, -5.773, 12.922], [-2.688, -3.196, 12.931], [-1.078, -0.773, 12.944], [-6.857, -0.357, 12.947], [-11.258, -8.363, 13.003], [-6.64, -11.213, 12.934], [-4.02, -0.597, 13.203], [-8.446, -8.298, 13.237], [-8.501, -3.407, 13.403], [-4.19, -5.668, 13.387], [-3.978, -11.024, 13.553], [-6.775, -2.118, 15.2], [-8.326, -10.335, 15.086], [-2.372, -4.774, 15.301], [-4.151, -2.58, 15.304], [-5.845, -4.654, 15.318], [-6.664, -7.368, 15.296], [-9.991, -12.467, 15.318], [-10.944, -9.924, 15.301], [-4.053, -7.766, 15.284], [-5.683, -9.919, 15.336], [-10.069, -7.327, 15.317], [-8.464, -5.241, 15.369], [-6.74, -12.591, 15.291], [-1.426, -2.145, 15.382], [-12.778, -12.956, 15.403], [-6.956, -11.076, 17.624], [-9.822, -10.968, 17.701], [-4.074, -0.628, 17.452], [-3.988, -11.008, 17.399], [-6.955, -0.633, 17.603], [-5.57, -3.209, 17.743], [-1.195, -0.597, 17.784], [-8.404, -3.211, 17.385], [-6.993, -5.877, 17.615], [-2.673, -3.189, 17.616], [-9.879, -5.821, 17.794], [-8.366, -8.444, 17.327], [-4.097, -5.795, 17.297], [-11.267, -8.452, 17.693], [-5.536, -8.384, 17.798], [-7.146, -12.667, 19.983], [-9.875, -12.717, 19.945], [-4.018, -2.149, 19.97], [-12.737, -12.579, 19.974], [-7.099, -2.131, 19.931], [-5.502, -5.108, 19.791], [-1.172, -2.4, 20.007], [-8.193, -4.689, 19.926], [-7.118, -7.362, 19.96], [-2.791, -4.704, 19.822], [-9.83, -7.646, 19.965], [-8.285, -9.994, 19.836], [-3.867, -7.369, 19.881], [-11.41, -9.985, 20.092], [-5.523, -10.301, 19.87]]}, "structure_relaxed_in_r2scan": {"lattice_angstrom": [[-8.672, 0.0, 0.0], [-4.336, -13.008, 0.0], [-3.38, -4.602, 35.112]], "species": ["Ti", "Ti", "Ti", "Ti", "Ti", "Ti", "Ti", "Ti", "Ti", "Ti", "Ti", "Ti", "Ti", "Ti", "Ti", "Sb", "Sb", "Ti", "Sb", "Ti", "Ti", "Ti", "Ti", "Ti", "Sb", "Sb", "Sb", "Ti", "Ti", "Ti", "Ga", "Ga", "Ga", "Ga", "Ga", "Ga", "Sb", "Sb", "Sb", "Sb", "Sb", "Sb", "Ga", "Ga", "Ga", "Ga", "Ga", "Ga", "Sb", "Sb", "Sb", "Sb", "Sb", "Sb", "Ga", "Ga", "Ga", "Ga", "Ga", "Ga", "Sb", "Sb", "Sb", "Sb", "Sb", "Sb", "Ga", "Ga", "Ga", "Ga", "Ga", "Ga", "Sb", "Sb", "Sb", "Sb", "Sb", "Sb", "Ga", "Ga", "Ga", "Ga", "Ga", "Ga", "Sb", "Sb", "Sb", "Sb", "Sb", "Sb", "Ga", "Ga", "Ga", "Ga", "Ga", "Ga", "Sb", "Sb", "Sb", "Sb", "Sb", "Sb", "Ga", "Ga", "Ga", "Ti", "Ga", "Sb", "Ga", "Sb", "Ga", "Sb", "Sb", "Ti", "Ti", "Ti", "Ti", "Sb", "Sb", "Ti", "Sb", "Ti", "Ti", "Ti", "Ti", "Ti", "Ti", "Ti", "Ti", "Ti", "Ti", "Ti", "Ti", "Ti", "Ti", "Ti", "Ti", "Ti", "Ti", "Ti", "Ti", "Ti", "Ti", "Ti", "Ti", "Ti", "Ti", "Ti", "Ti", "Ti", "Ti", "Ti", "Ti", "Ti", "Ti", "Ti", "Ti", "Ti", "Ti", "Ti", "Ti", "Ti", "Ti", "Ti", "Ti", "Ti", "Ti", "Ti", "Ti", "Ti", "Ti", "Ti", "Ti"], "cartesian_positions_angstrom": [[-0.721, -0.961, -13.17], [-2.209, -3.87, -13.223], [-6.624, -11.736, -13.32], [-6.607, -1.01, -13.31], [-5.01, -3.813, -13.049], [-8.073, -8.704, -13.015], [-6.401, -6.341, -13.056], [-10.961, -8.996, -13.122], [-9.409, -6.186, -12.897], [-9.499, -11.39, -12.98], [-12.391, -11.475, -12.916], [-3.624, -6.306, -12.839], [-5.36, -9.002, -12.86], [-3.539, -1.233, -12.817], [-7.947, -3.599, -12.717], [-1.204, -2.474, -10.918], [-7.504, -10.494, -10.952], [-7.925, -0.315, -10.823], [-6.103, -2.385, -10.846], [-9.24, -12.879, -10.795], [-5.088, -5.135, -10.643], [-3.83, -7.995, -10.683], [-6.411, -12.944, -10.722], [-2.112, -5.077, -10.62], [-10.978, -10.725, -10.546], [-9.713, -7.785, -10.566], [-7.835, -5.32, -10.48], [-6.702, -7.902, -10.586], [-4.916, -10.609, -10.013], [-3.661, -2.261, -9.82], [-3.548, -4.545, -8.407], [-5.122, -12.95, -8.416], [-5.199, -8.489, -8.418], [-7.809, -12.98, -8.405], [-9.511, -4.415, -8.24], [-7.947, -8.615, -8.27], [-8.683, -6.512, -6.803], [-8.7, -2.139, -6.995], [-4.333, -6.532, -6.878], [-4.259, -2.249, -6.967], [-8.635, -10.874, -6.958], [-4.41, -10.759, -6.977], [-6.504, -10.84, -5.366], [-6.504, -6.504, -5.366], [-10.84, -10.84, -5.366], [-2.168, -6.504, -5.366], [-2.168, -2.168, -5.366], [-6.504, -2.168, -5.366], [-6.504, -8.672, -3.833], [-6.504, -4.336, -3.833], [-10.84, -8.672, -3.833], [-2.168, -4.336, -3.833], [-2.168, 0.0, -3.833], [-6.504, 0.0, -3.833], [0.0, 0.0, -2.3], [-4.336, -8.672, -2.3], [-4.336, 0.0, -2.3], [-8.672, -8.672, -2.3], [-8.672, -4.336, -2.3], [-4.336, -4.336, -2.3], [-4.336, -10.84, -0.766], [-4.336, -6.504, -0.766], [-8.672, -10.84, -0.766], [-8.672, -6.504, -0.766], [-8.672, -2.168, -0.766], [-4.336, -2.168, -0.766], [-6.504, -2.168, 0.766], [-10.84, -10.84, 0.766], [-2.168, -2.168, 0.766], [-6.504, -10.84, 0.766], [-6.504, -6.504, 0.766], [-2.168, -6.504, 0.766], [-6.504, 0.0, 2.3], [-10.84, -8.672, 2.3], [-2.168, 0.0, 2.3], [-6.504, -8.672, 2.3], [-6.504, -4.336, 2.3], [-2.168, -4.336, 2.3], [-4.336, -4.336, 3.833], [-4.336, 0.0, 3.833], [-8.672, -4.336, 3.833], [0.0, 0.0, 3.833], [-4.336, -8.672, 3.833], [-8.672, -8.672, 3.833], [-4.336, -2.168, 5.366], [-8.672, -10.84, 5.366], [-8.672, -2.168, 5.366], [-4.336, -10.84, 5.366], [-4.336, -6.504, 5.366], [-8.672, -6.504, 5.366], [-2.174, -6.307, 6.9], [-2.174, -2.173, 6.922], [-6.528, -6.409, 6.862], [-6.547, -2.239, 7.001], [-10.756, -10.963, 6.969], [-6.514, -10.926, 6.855], [-10.286, -8.55, 8.216], [-6.573, -8.712, 8.268], [-6.208, -13.004, 8.445], [-2.375, -4.22, 8.583], [-6.736, -4.48, 8.604], [-6.552, -0.084, 8.631], [-4.093, -8.548, 9.023], [-4.606, -4.114, 10.251], [-8.995, -4.925, 10.209], [-4.321, -12.71, 10.451], [-5.004, -1.253, 10.6], [-8.177, -2.309, 10.868], [-9.592, -7.804, 10.77], [-3.75, -6.75, 10.954], [-7.191, -12.901, 10.911], [-7.426, -9.567, 10.942], [-3.468, -10.18, 11.02], [-9.883, -5.908, 12.691], [-5.666, -3.084, 12.65], [-9.701, -10.858, 12.555], [-5.43, -8.447, 12.827], [-6.976, -5.763, 12.858], [-2.664, -3.222, 12.883], [-1.097, -0.795, 12.886], [-6.856, -0.367, 12.92], [-11.173, -8.416, 12.973], [-6.592, -11.259, 12.896], [-4.053, -0.6, 13.185], [-8.456, -8.288, 13.215], [-8.526, -3.413, 13.29], [-4.243, -5.655, 13.296], [-4.001, -11.04, 13.489], [-6.79, -2.143, 15.179], [-8.332, -10.343, 15.037], [-2.384, -4.84, 15.227], [-4.155, -2.601, 15.197], [-5.828, -4.666, 15.386], [-6.665, -7.402, 15.214], [-10.02, -12.48, 15.365], [-10.958, -9.971, 15.23], [-4.033, -7.766, 15.193], [-5.649, -9.935, 15.368], [-10.018, -7.377, 15.397], [-8.467, -5.247, 15.263], [-6.75, -12.618, 15.243], [-1.444, -2.159, 15.442], [-12.812, -12.994, 15.308], [-7.122, -11.066, 17.542], [-9.877, -10.794, 17.656], [-4.015, -0.683, 17.347], [-3.956, -11.07, 17.329], [-7.15, -0.646, 17.533], [-5.631, -2.987, 17.711], [-1.256, -0.419, 17.752], [-8.36, -3.286, 17.331], [-7.201, -5.895, 17.534], [-2.889, -3.267, 17.508], [-9.936, -5.639, 17.74], [-8.318, -8.486, 17.308], [-4.048, -5.888, 17.271], [-11.471, -8.443, 17.614], [-5.567, -8.241, 17.713], [-7.22, -12.547, 19.918], [-9.915, -12.71, 19.717], [-4.041, -2.061, 19.891], [-12.733, -12.44, 19.882], [-7.202, -2.023, 19.895], [-5.566, -5.014, 19.574], [-1.245, -2.396, 19.723], [-8.271, -4.659, 19.861], [-7.125, -7.309, 19.894], [-2.875, -4.637, 19.758], [-9.856, -7.591, 19.769], [-8.306, -9.918, 19.806], [-3.933, -7.302, 19.888], [-11.451, -9.877, 20.021], [-5.553, -10.2, 19.715]]}}, {"contact_face": "(10-10)", "contact_strains_percent": [-1.5, -6.6], "area_angstrom2": 75.2, "formula": "Ga36Sb37Ti60", "electron_barrier_eV": 0.31, "hole_barrier_eV": 0.23, "interface_energy_J_per_m2": -0.22, "rough_electron_barriers_at_the_semiconductors_upper_and_lower_faces_from_the_field_in_its_middle_eV": [0.11, 0.51], "k_mesh": [4, 4, 1], "largest_force_eV_per_angstrom": 0.143, "relaxation_settled": true, "thickest_mixed_layer_angstrom": 2.6, "contact_atoms": 60, "contact_atoms_over_3.6_angstrom_from_the_semiconductors": 32, "structure_from_the_learned_potential": {"lattice_angstrom": [[8.672, 0.0, 0.0], [0.0, 8.672, 0.0], [0.618, -4.275, 40.231]], "species": ["Ti", "Ti", "Ti", "Ti", "Ti", "Ti", "Ti", "Ti", "Ti", "Ti", "Ti", "Ti", "Ti", "Ti", "Ti", "Ti", "Ti", "Ti", "Ga", "Ga", "Sb", "Sb", "Sb", "Sb", "Ti", "Sb", "Ga", "Ga", "Sb", "Sb", "Sb", "Sb", "Ga", "Ga", "Ga", "Ga", "Sb", "Sb", "Sb", "Sb", "Ga", "Ga", "Ga", "Ga", "Sb", "Sb", "Sb", "Sb", "Ga", "Ga", "Ga", "Ga", "Sb", "Sb", "Sb", "Sb", "Ga", "Ga", "Ga", "Ga", "Sb", "Sb", "Sb", "Sb", "Ga", "Ga", "Ga", "Ga", "Sb", "Sb", "Sb", "Sb", "Ga", "Ga", "Ga", "Ga", "Sb", "Sb", "Sb", "Sb", "Ga", "Ga", "Ga", "Ga", "Ti", "Sb", "Ga", "Sb", "Ga", "Sb", "Sb", "Ti", "Ti", "Ti", "Ti", "Ga", "Ga", "Ti", "Ti", "Ti", "Ti", "Ti", "Ti", "Ti", "Ti", "Ti", "Ti", "Ti", "Ti", "Ti", "Ti", "Ti", "Ti", "Ti", "Ti", "Ti", "Ti", "Ti", "Ti", "Ti", "Ti", "Ti", "Ti", "Ti", "Ti", "Ti", "Ti", "Ti", "Ti", "Ti", "Ti", "Ti", "Ti"], "cartesian_positions_angstrom": [[6.499, 6.453, -17.431], [0.741, 6.44, -17.52], [3.613, 6.431, -17.483], [6.517, 2.089, -17.57], [0.722, 2.1, -17.524], [3.634, 2.104, -17.49], [2.169, 4.272, -16.253], [7.959, 8.589, -16.243], [2.169, 8.596, -16.206], [7.949, 4.312, -16.223], [5.022, 8.59, -16.143], [5.07, 4.284, -16.146], [6.46, 2.102, -14.817], [0.683, 2.123, -14.65], [3.531, 2.086, -14.65], [3.554, 6.45, -14.55], [0.681, 6.447, -14.53], [6.465, 6.449, -14.429], [7.841, 4.16, -13.604], [2.106, 8.62, -13.556], [2.038, 4.24, -13.461], [7.961, 0.056, -13.453], [5.066, 4.156, -13.276], [4.892, 0.035, -13.242], [6.747, 2.122, -11.964], [7.369, 6.255, -11.553], [1.443, 6.618, -11.447], [0.802, 2.274, -11.345], [2.114, 0.154, -10.065], [2.106, 4.38, -10.002], [6.604, 0.116, -10.014], [6.612, 4.008, -9.9], [4.358, 8.675, -8.549], [4.329, 4.34, -8.5], [0.038, 8.682, -8.415], [0.059, 4.332, -8.338], [4.332, 6.516, -6.95], [4.33, 2.161, -6.939], [-0.002, 6.523, -6.877], [0.015, 2.153, -6.853], [6.504, 2.168, -5.366], [6.504, 6.504, -5.366], [2.168, 2.168, -5.366], [2.168, 6.504, -5.366], [6.504, 4.336, -3.833], [6.504, 8.672, -3.833], [2.168, 4.336, -3.833], [2.168, 8.672, -3.833], [0.0, 0.0, -2.3], [0.0, 4.336, -2.3], [4.336, 0.0, -2.3], [4.336, 4.336, -2.3], [0.0, 2.168, -0.766], [0.0, 6.504, -0.766], [4.336, 2.168, -0.766], [4.336, 6.504, -0.766], [2.168, 6.504, 0.766], [2.168, 2.168, 0.766], [6.504, 6.504, 0.766], [6.504, 2.168, 0.766], [2.168, 8.672, 2.3], [2.168, 4.336, 2.3], [6.504, 8.672, 2.3], [6.504, 4.336, 2.3], [4.336, 4.336, 3.833], [4.336, 0.0, 3.833], [0.0, 4.336, 3.833], [0.0, 0.0, 3.833], [4.336, 6.504, 5.366], [4.336, 2.168, 5.366], [0.0, 6.504, 5.366], [0.0, 2.168, 5.366], [6.486, 2.226, 6.906], [6.508, 6.44, 6.898], [2.185, 2.174, 6.896], [2.166, 6.494, 6.906], [6.466, 8.661, 8.373], [2.187, 4.328, 8.413], [2.216, 0.005, 8.452], [6.43, 4.341, 8.52], [0.011, 4.129, 9.908], [8.553, 0.176, 9.952], [4.228, 4.531, 10.128], [4.52, 8.528, 10.184], [2.118, 0.006, 11.319], [0.708, 6.348, 11.366], [0.521, 2.249, 11.522], [3.323, 2.384, 11.772], [3.466, 6.369, 11.853], [6.415, 2.083, 11.895], [6.36, 6.581, 11.987], [4.802, 0.03, 12.976], [8.152, 8.66, 12.905], [8.026, 4.323, 12.92], [4.994, 4.33, 12.982], [2.281, 4.362, 13.585], [2.177, 8.661, 13.881], [0.904, 2.23, 14.269], [0.89, 6.444, 14.273], [3.925, 6.486, 14.594], [3.888, 2.188, 14.658], [6.856, 2.112, 14.64], [6.856, 6.545, 14.7], [-0.123, 0.0, 15.776], [5.576, 4.319, 15.872], [-0.212, 4.328, 15.822], [5.553, 0.005, 15.916], [2.771, 4.346, 16.158], [2.82, -0.025, 16.296], [7.101, 2.149, 17.279], [7.104, 6.521, 17.3], [4.238, 2.19, 17.328], [4.271, 6.475, 17.3], [1.289, 2.181, 17.105], [1.267, 6.486, 17.124], [7.143, -0.006, 18.767], [7.135, 4.327, 18.7], [4.312, -0.004, 18.785], [4.28, 4.327, 18.791], [1.314, 0.006, 18.7], [1.336, 4.318, 18.688], [5.72, 2.168, 19.953], [5.71, 6.491, 19.965], [2.798, 2.161, 19.935], [2.791, 6.502, 19.865], [-0.095, 2.166, 19.879], [-0.082, 6.494, 19.904], [5.688, 0.017, 21.397], [5.683, 4.311, 21.394], [2.782, -0.017, 21.343], [2.779, 4.343, 21.358], [-0.098, 0.021, 21.344], [-0.106, 4.309, 21.321]]}, "structure_relaxed_in_r2scan": {"lattice_angstrom": [[8.672, 0.0, 0.0], [0.0, 8.672, 0.0], [0.471, -4.234, 40.309]], "species": ["Ti", "Ti", "Ti", "Ti", "Ti", "Ti", "Ti", "Ti", "Ti", "Ti", "Ti", "Ti", "Ti", "Ti", "Ti", "Ti", "Ti", "Ti", "Ga", "Ga", "Sb", "Sb", "Sb", "Sb", "Ti", "Sb", "Ga", "Ga", "Sb", "Sb", "Sb", "Sb", "Ga", "Ga", "Ga", "Ga", "Sb", "Sb", "Sb", "Sb", "Ga", "Ga", "Ga", "Ga", "Sb", "Sb", "Sb", "Sb", "Ga", "Ga", "Ga", "Ga", "Sb", "Sb", "Sb", "Sb", "Ga", "Ga", "Ga", "Ga", "Sb", "Sb", "Sb", "Sb", "Ga", "Ga", "Ga", "Ga", "Sb", "Sb", "Sb", "Sb", "Ga", "Ga", "Ga", "Ga", "Sb", "Sb", "Sb", "Sb", "Ga", "Ga", "Ga", "Ga", "Ti", "Sb", "Ga", "Sb", "Ga", "Sb", "Sb", "Ti", "Ti", "Ti", "Ti", "Ga", "Ga", "Ti", "Ti", "Ti", "Ti", "Ti", "Ti", "Ti", "Ti", "Ti", "Ti", "Ti", "Ti", "Ti", "Ti", "Ti", "Ti", "Ti", "Ti", "Ti", "Ti", "Ti", "Ti", "Ti", "Ti", "Ti", "Ti", "Ti", "Ti", "Ti", "Ti", "Ti", "Ti", "Ti", "Ti", "Ti", "Ti"], "cartesian_positions_angstrom": [[6.612, 6.41, -17.368], [0.884, 6.404, -17.528], [3.732, 6.395, -17.583], [6.637, 2.067, -17.587], [0.816, 2.057, -17.577], [3.769, 2.074, -17.528], [2.268, 4.22, -16.366], [8.04, 8.548, -16.28], [2.258, 8.566, -16.308], [8.075, 4.279, -16.254], [5.082, 8.557, -16.178], [5.14, 4.246, -16.18], [6.445, 2.04, -14.873], [0.665, 2.06, -14.787], [3.52, 2.037, -14.722], [3.535, 6.409, -14.739], [0.627, 6.419, -14.62], [6.436, 6.442, -14.39], [7.775, 4.094, -13.648], [2.066, 8.54, -13.639], [1.971, 4.209, -13.592], [7.951, 0.059, -13.483], [5.001, 4.121, -13.314], [4.846, 0.01, -13.276], [6.682, 2.094, -12.013], [7.287, 6.341, -11.505], [1.384, 6.656, -11.418], [0.68, 2.314, -11.288], [2.079, 0.191, -10.059], [2.088, 4.388, -10.047], [6.593, 0.133, -9.982], [6.611, 4.025, -9.94], [4.331, 8.684, -8.542], [4.328, 4.34, -8.521], [0.03, 8.692, -8.383], [0.051, 4.347, -8.347], [4.327, 6.516, -6.957], [4.33, 2.169, -6.942], [-0.007, 6.525, -6.867], [0.01, 2.173, -6.847], [6.504, 2.168, -5.366], [6.504, 6.504, -5.366], [2.168, 2.168, -5.366], [2.168, 6.504, -5.366], [6.504, 4.336, -3.833], [6.504, 8.672, -3.833], [2.168, 4.336, -3.833], [2.168, 8.672, -3.833], [0.0, 0.0, -2.3], [0.0, 4.336, -2.3], [4.336, 0.0, -2.3], [4.336, 4.336, -2.3], [0.0, 2.168, -0.766], [0.0, 6.504, -0.766], [4.336, 2.168, -0.766], [4.336, 6.504, -0.766], [2.168, 6.504, 0.766], [2.168, 2.168, 0.766], [6.504, 6.504, 0.766], [6.504, 2.168, 0.766], [2.168, 8.672, 2.3], [2.168, 4.336, 2.3], [6.504, 8.672, 2.3], [6.504, 4.336, 2.3], [4.336, 4.336, 3.833], [4.336, 0.0, 3.833], [0.0, 4.336, 3.833], [0.0, 0.0, 3.833], [4.336, 6.504, 5.366], [4.336, 2.168, 5.366], [0.0, 6.504, 5.366], [0.0, 2.168, 5.366], [6.488, 2.233, 6.912], [6.509, 6.421, 6.903], [2.188, 2.172, 6.899], [2.17, 6.497, 6.906], [6.483, 8.656, 8.363], [2.224, 4.33, 8.43], [2.289, 0.003, 8.453], [6.426, 4.334, 8.554], [0.046, 4.088, 9.905], [8.581, 0.205, 9.923], [4.227, 4.546, 10.211], [4.604, 8.574, 10.246], [2.127, -0.02, 11.305], [0.66, 6.334, 11.412], [0.486, 2.226, 11.536], [3.267, 2.39, 11.879], [3.448, 6.391, 11.931], [6.385, 2.033, 11.769], [6.347, 6.62, 11.916], [4.7, 0.064, 12.993], [8.115, 8.658, 12.917], [8.023, 4.304, 12.931], [5.002, 4.332, 13.007], [2.243, 4.394, 13.606], [2.108, 8.643, 13.907], [0.857, 2.224, 14.247], [0.821, 6.439, 14.311], [3.874, 6.476, 14.624], [3.866, 2.193, 14.692], [6.754, 2.092, 14.537], [6.775, 6.575, 14.627], [-0.188, 0.024, 15.779], [5.545, 4.335, 15.847], [-0.254, 4.314, 15.766], [5.525, 0.011, 15.884], [2.764, 4.348, 16.2], [2.82, -0.012, 16.312], [7.07, 2.159, 17.194], [7.072, 6.516, 17.232], [4.236, 2.207, 17.296], [4.241, 6.475, 17.276], [1.275, 2.184, 17.082], [1.238, 6.487, 17.085], [7.107, -0.001, 18.796], [7.101, 4.338, 18.757], [4.292, -0.002, 18.822], [4.275, 4.339, 18.843], [1.279, -0.008, 18.725], [1.293, 4.342, 18.734], [5.702, 2.171, 19.881], [5.678, 6.503, 19.908], [2.754, 2.168, 19.81], [2.769, 6.502, 19.796], [-0.11, 2.169, 19.791], [-0.102, 6.506, 19.844], [5.677, 0.024, 21.464], [5.679, 4.32, 21.464], [2.757, -0.003, 21.342], [2.766, 4.343, 21.377], [-0.124, 0.038, 21.391], [-0.122, 4.305, 21.37]]}}, {"contact_face": "(0001)", "contact_strains_percent": [4.5, 0.5], "area_angstrom2": 94.0, "formula": "Ga39Sb41Ti79", "electron_barrier_eV": 0.37, "hole_barrier_eV": 0.17, "interface_energy_J_per_m2": 0.03, "k_mesh": [4, 2, 1], "largest_force_eV_per_angstrom": 0.095, "relaxation_settled": true, "thickest_mixed_layer_angstrom": 2.2, "contact_atoms": 79, "contact_atoms_over_3.6_angstrom_from_the_semiconductors": 44, "structure_from_the_learned_potential": {"lattice_angstrom": [[4.336, 4.336, 0.0], [-13.008, 8.672, 0.0], [0.053, 2.8, 38.779]], "species": ["Ti", "Ti", "Ti", "Ti", "Ti", "Ti", "Ti", "Ti", "Ti", "Ti", "Ti", "Ti", "Ti", "Ti", "Ga", "Ti", "Ti", "Ti", "Ti", "Sb", "Ti", "Ti", "Ti", "Ti", "Ga", "Sb", "Sb", "Sb", "Sb", "Ga", "Ga", "Sb", "Ga", "Ga", "Ga", "Ga", "Ga", "Sb", "Sb", "Sb", "Sb", "Sb", "Ga", "Ga", "Ga", "Ga", "Ga", "Sb", "Sb", "Sb", "Sb", "Sb", "Ga", "Ga", "Ga", "Ga", "Ga", "Sb", "Sb", "Sb", "Sb", "Sb", "Ga", "Ga", "Ga", "Ga", "Ga", "Sb", "Sb", "Sb", "Sb", "Sb", "Ga", "Ga", "Ga", "Ga", "Ga", "Sb", "Sb", "Sb", "Sb", "Sb", "Ga", "Ga", "Ga", "Ga", "Ga", "Sb", "Sb", "Sb", "Sb", "Sb", "Ga", "Ga", "Ga", "Ga", "Ga", "Ti", "Sb", "Ti", "Sb", "Sb", "Ti", "Sb", "Ti", "Ti", "Ti", "Ti", "Sb", "Ti", "Ti", "Ti", "Ti", "Ti", "Ti", "Ti", "Ti", "Ti", "Ti", "Ti", "Ti", "Ti", "Ti", "Ti", "Ti", "Ti", "Ti", "Ti", "Ti", "Ti", "Ti", "Ti", "Ti", "Ti", "Ti", "Ti", "Ti", "Ti", "Ti", "Ti", "Ti", "Ti", "Ti", "Ti", "Ti", "Ti", "Ti", "Ti", "Ti", "Ti", "Ti", "Ti", "Ti", "Ti", "Ti", "Ti", "Ti", "Ti", "Ti"], "cartesian_positions_angstrom": [[-8.38, 8.458, -14.986], [-2.7, 6.897, -14.93], [-6.339, 10.46, -14.928], [-7.86, 5.595, -14.898], [-4.817, 4.841, -14.875], [-5.494, 7.697, -14.878], [-1.977, 4.055, -14.861], [0.149, 6.336, -14.832], [-11.455, 9.205, -14.841], [-9.132, 11.284, -14.846], [0.892, 3.412, -14.809], [-1.264, 1.18, -14.791], [-10.019, 7.801, -12.916], [-2.237, 8.614, -12.775], [-4.316, 6.485, -12.696], [-7.152, 7.092, -12.669], [-7.912, 9.919, -12.651], [-10.773, 10.813, -12.57], [-1.568, 5.745, -12.557], [1.374, 5.102, -12.484], [-5.044, 9.287, -12.51], [-3.586, 3.689, -12.494], [-0.802, 2.881, -12.505], [-8.698, 12.838, -12.506], [-9.485, 9.135, -10.609], [-6.78, 11.279, -10.54], [0.643, 1.57, -10.382], [-1.271, 7.601, -10.37], [-7.467, 5.485, -10.381], [-6.767, 8.415, -10.3], [2.383, 3.72, -10.182], [-1.841, 4.261, -10.167], [0.388, 4.298, -8.567], [-4.92, 8.741, -8.559], [-3.979, 4.217, -8.474], [3.996, 4.372, -8.341], [-8.5, 8.677, -8.373], [-0.022, 2.228, -6.849], [-8.735, 6.49, -6.906], [-8.652, 10.845, -6.892], [0.074, 6.432, -6.906], [-4.334, 6.516, -7.067], [-6.504, 10.84, -5.366], [-2.168, 6.504, -5.366], [-6.504, 6.504, -5.366], [2.168, 2.168, -5.366], [-2.168, 2.168, -5.366], [-10.84, 8.672, -3.833], [-2.168, 8.672, -3.833], [-6.504, 8.672, -3.833], [2.168, 4.336, -3.833], [-2.168, 4.336, -3.833], [-4.336, 8.672, -2.3], [0.0, 4.336, -2.3], [-4.336, 4.336, -2.3], [-8.672, 8.672, -2.3], [4.336, 4.336, -2.3], [-8.672, 6.504, -0.766], [0.0, 6.504, -0.766], [-4.336, 6.504, -0.766], [-8.672, 10.84, -0.766], [0.0, 2.168, -0.766], [-2.168, 6.504, 0.766], [2.168, 2.168, 0.766], [-2.168, 2.168, 0.766], [-6.504, 6.504, 0.766], [-6.504, 10.84, 0.766], [-2.168, 8.672, 2.3], [2.168, 4.336, 2.3], [-2.168, 4.336, 2.3], [-6.504, 8.672, 2.3], [-10.84, 8.672, 2.3], [0.0, 4.336, 3.833], [-8.672, 8.672, 3.833], [4.336, 4.336, 3.833], [-4.336, 4.336, 3.833], [-4.336, 8.672, 3.833], [0.0, 6.504, 5.366], [-8.672, 10.84, 5.366], [0.0, 2.168, 5.366], [-4.336, 6.504, 5.366], [-8.672, 6.504, 5.366], [2.194, 2.286, 6.927], [-6.535, 6.335, 6.829], [-6.525, 10.906, 7.0], [-2.188, 2.175, 6.915], [-2.142, 6.336, 6.837], [-6.402, 4.158, 8.371], [-2.024, 4.312, 8.47], [-6.49, 8.403, 8.426], [2.268, 4.466, 8.574], [-10.909, 8.893, 8.559], [-4.146, 4.942, 9.927], [-8.616, 8.879, 10.081], [0.128, 3.951, 10.101], [-0.037, 1.172, 10.108], [-4.294, 7.875, 10.104], [-6.923, 5.942, 10.349], [-5.376, 10.643, 10.428], [2.22, 4.856, 12.124], [-2.75, 3.339, 12.257], [-10.089, 10.731, 12.313], [-4.017, 6.15, 12.292], [-1.801, 8.242, 12.333], [0.036, 2.61, 12.371], [-0.753, 5.566, 12.386], [-7.188, 10.134, 12.45], [-12.265, 8.549, 12.473], [-6.472, 7.438, 12.555], [-9.207, 7.926, 12.635], [-4.368, 9.281, 12.643], [-4.187, 4.494, 14.592], [1.643, 3.338, 14.637], [0.925, 6.035, 14.612], [-0.555, 1.065, 14.701], [-1.27, 3.987, 14.685], [-8.486, 11.225, 14.732], [-6.883, 5.539, 14.698], [-10.706, 9.16, 14.721], [-2.081, 6.801, 14.723], [-5.602, 10.673, 14.816], [-4.8, 7.483, 14.814], [-7.575, 8.481, 14.875], [0.056, 2.777, 16.976], [-10.098, 10.778, 16.986], [2.167, 4.912, 16.994], [-12.214, 8.55, 17.025], [-9.316, 7.945, 17.044], [-6.501, 7.05, 17.048], [-3.622, 6.205, 16.994], [-7.167, 10.052, 17.101], [-4.282, 9.245, 16.971], [-5.818, 4.138, 16.939], [-2.882, 3.401, 16.942], [-0.687, 5.633, 16.992], [-1.255, 3.977, 19.287], [1.655, 3.276, 19.334], [0.931, 6.145, 19.32], [-0.525, 1.123, 19.284], [-10.593, 9.096, 19.299], [-7.668, 8.356, 19.356], [-4.804, 7.632, 19.296], [-8.472, 11.231, 19.32], [-5.482, 10.555, 19.283], [-6.963, 5.44, 19.306], [-4.132, 4.665, 19.288], [-1.954, 6.852, 19.3], [0.01, 2.758, 21.607], [-10.079, 10.694, 21.643], [2.226, 4.947, 21.629], [-12.248, 8.577, 21.53], [-9.353, 7.803, 21.581], [-6.442, 7.068, 21.63], [-3.605, 6.341, 21.594], [-7.111, 10.012, 21.576], [-4.286, 9.236, 21.59], [-5.719, 4.155, 21.593], [-2.86, 3.499, 21.663], [-0.661, 5.592, 21.623]]}, "structure_relaxed_in_r2scan": {"lattice_angstrom": [[4.336, 4.336, 0.0], [-13.008, 8.672, 0.0], [0.036, 2.803, 38.733]], "species": ["Ti", "Ti", "Ti", "Ti", "Ti", "Ti", "Ti", "Ti", "Ti", "Ti", "Ti", "Ti", "Ti", "Ti", "Ga", "Ti", "Ti", "Ti", "Ti", "Sb", "Ti", "Ti", "Ti", "Ti", "Ga", "Sb", "Sb", "Sb", "Sb", "Ga", "Ga", "Sb", "Ga", "Ga", "Ga", "Ga", "Ga", "Sb", "Sb", "Sb", "Sb", "Sb", "Ga", "Ga", "Ga", "Ga", "Ga", "Sb", "Sb", "Sb", "Sb", "Sb", "Ga", "Ga", "Ga", "Ga", "Ga", "Sb", "Sb", "Sb", "Sb", "Sb", "Ga", "Ga", "Ga", "Ga", "Ga", "Sb", "Sb", "Sb", "Sb", "Sb", "Ga", "Ga", "Ga", "Ga", "Ga", "Sb", "Sb", "Sb", "Sb", "Sb", "Ga", "Ga", "Ga", "Ga", "Ga", "Sb", "Sb", "Sb", "Sb", "Sb", "Ga", "Ga", "Ga", "Ga", "Ga", "Ti", "Sb", "Ti", "Sb", "Sb", "Ti", "Sb", "Ti", "Ti", "Ti", "Ti", "Sb", "Ti", "Ti", "Ti", "Ti", "Ti", "Ti", "Ti", "Ti", "Ti", "Ti", "Ti", "Ti", "Ti", "Ti", "Ti", "Ti", "Ti", "Ti", "Ti", "Ti", "Ti", "Ti", "Ti", "Ti", "Ti", "Ti", "Ti", "Ti", "Ti", "Ti", "Ti", "Ti", "Ti", "Ti", "Ti", "Ti", "Ti", "Ti", "Ti", "Ti", "Ti", "Ti", "Ti", "Ti", "Ti", "Ti", "Ti", "Ti", "Ti", "Ti"], "cartesian_positions_angstrom": [[-8.399, 8.477, -14.95], [-2.758, 6.894, -14.889], [-6.369, 10.442, -14.919], [-7.909, 5.634, -14.924], [-4.79, 4.877, -14.856], [-5.522, 7.697, -14.855], [-1.997, 4.07, -14.89], [0.128, 6.38, -14.864], [-11.483, 9.216, -14.788], [-9.121, 11.281, -14.8], [0.885, 3.43, -14.814], [-1.288, 1.162, -14.8], [-9.999, 7.778, -12.889], [-2.231, 8.638, -12.829], [-4.363, 6.477, -12.642], [-7.191, 7.117, -12.673], [-7.896, 9.922, -12.634], [-10.757, 10.814, -12.57], [-1.552, 5.714, -12.606], [1.337, 5.099, -12.468], [-5.05, 9.3, -12.591], [-3.592, 3.685, -12.553], [-0.826, 2.867, -12.58], [-8.722, 12.837, -12.502], [-9.431, 9.086, -10.591], [-6.839, 11.306, -10.483], [0.591, 1.629, -10.4], [-1.26, 7.562, -10.424], [-7.509, 5.461, -10.408], [-6.688, 8.346, -10.321], [2.392, 3.726, -10.18], [-1.875, 4.246, -10.197], [0.356, 4.298, -8.588], [-4.913, 8.746, -8.547], [-3.997, 4.197, -8.479], [3.959, 4.38, -8.337], [-8.501, 8.678, -8.36], [-0.023, 2.233, -6.851], [-8.729, 6.481, -6.899], [-8.643, 10.846, -6.872], [0.069, 6.418, -6.906], [-4.334, 6.504, -7.069], [-6.504, 10.84, -5.366], [-2.168, 6.504, -5.366], [-6.504, 6.504, -5.366], [2.168, 2.168, -5.366], [-2.168, 2.168, -5.366], [-10.84, 8.672, -3.833], [-2.168, 8.672, -3.833], [-6.504, 8.672, -3.833], [2.168, 4.336, -3.833], [-2.168, 4.336, -3.833], [-4.336, 8.672, -2.3], [0.0, 4.336, -2.3], [-4.336, 4.336, -2.3], [-8.672, 8.672, -2.3], [4.336, 4.336, -2.3], [-8.672, 6.504, -0.766], [0.0, 6.504, -0.766], [-4.336, 6.504, -0.766], [-8.672, 10.84, -0.766], [0.0, 2.168, -0.766], [-2.168, 6.504, 0.766], [2.168, 2.168, 0.766], [-2.168, 2.168, 0.766], [-6.504, 6.504, 0.766], [-6.504, 10.84, 0.766], [-2.168, 8.672, 2.3], [2.168, 4.336, 2.3], [-2.168, 4.336, 2.3], [-6.504, 8.672, 2.3], [-10.84, 8.672, 2.3], [0.0, 4.336, 3.833], [-8.672, 8.672, 3.833], [4.336, 4.336, 3.833], [-4.336, 4.336, 3.833], [-4.336, 8.672, 3.833], [0.0, 6.504, 5.366], [-8.672, 10.84, 5.366], [0.0, 2.168, 5.366], [-4.336, 6.504, 5.366], [-8.672, 6.504, 5.366], [2.197, 2.256, 6.938], [-6.537, 6.349, 6.841], [-6.53, 10.923, 6.981], [-2.185, 2.156, 6.916], [-2.139, 6.318, 6.832], [-6.401, 4.148, 8.368], [-2.02, 4.303, 8.476], [-6.491, 8.445, 8.414], [2.274, 4.44, 8.566], [-10.922, 8.856, 8.589], [-4.132, 5.011, 9.91], [-8.585, 8.837, 10.084], [0.151, 3.904, 10.095], [-0.046, 1.127, 10.162], [-4.262, 7.877, 10.104], [-6.872, 5.926, 10.365], [-5.343, 10.62, 10.416], [2.256, 4.858, 12.238], [-2.732, 3.367, 12.285], [-10.107, 10.731, 12.309], [-4.043, 6.137, 12.302], [-1.806, 8.273, 12.351], [0.047, 2.622, 12.405], [-0.729, 5.583, 12.389], [-7.184, 10.144, 12.441], [-12.277, 8.565, 12.579], [-6.468, 7.44, 12.541], [-9.218, 7.938, 12.65], [-4.412, 9.305, 12.675], [-4.155, 4.505, 14.595], [1.692, 3.348, 14.658], [0.921, 6.052, 14.656], [-0.567, 1.092, 14.729], [-1.248, 4.041, 14.718], [-8.503, 11.167, 14.757], [-6.873, 5.559, 14.7], [-10.712, 9.195, 14.765], [-2.01, 6.796, 14.765], [-5.648, 10.694, 14.799], [-4.757, 7.443, 14.804], [-7.491, 8.546, 14.866], [0.076, 2.757, 16.968], [-10.099, 10.769, 16.995], [2.142, 4.898, 17.014], [-12.262, 8.514, 17.046], [-9.305, 7.941, 16.983], [-6.504, 7.054, 17.042], [-3.582, 6.189, 16.988], [-7.179, 10.058, 17.091], [-4.283, 9.253, 16.904], [-5.809, 4.168, 16.929], [-2.874, 3.373, 16.949], [-0.661, 5.668, 17.009], [-1.251, 3.995, 19.266], [1.658, 3.286, 19.347], [0.953, 6.172, 19.342], [-0.519, 1.142, 19.267], [-10.592, 9.079, 19.285], [-7.682, 8.314, 19.348], [-4.829, 7.608, 19.258], [-8.498, 11.22, 19.328], [-5.494, 10.544, 19.236], [-6.971, 5.436, 19.302], [-4.128, 4.663, 19.25], [-1.946, 6.888, 19.304], [-0.015, 2.759, 21.6], [-10.101, 10.669, 21.639], [2.216, 4.938, 21.632], [-12.276, 8.566, 21.508], [-9.371, 7.79, 21.528], [-6.434, 7.083, 21.637], [-3.599, 6.381, 21.546], [-7.13, 10.024, 21.534], [-4.302, 9.245, 21.534], [-5.729, 4.178, 21.581], [-2.86, 3.504, 21.638], [-0.694, 5.599, 21.603]]}}], "notes_on_the_results": {"notes": ["in cells 1 and 2 the two interfaces together are rich in the semiconductor's anions, as the search could choose among a face's endings and add atoms; a real contact with fewer to draw on could have another barrier", "the chemical potentials given are in the middle of the range that the two crystals allow; the search could add or remove atoms at those, as if from a reservoir, and the interface energy includes what that gained; had the two crystals been their only source, with pure elements left over, the same cells would give about 0.0 J/m², or less if those elements reacted in turn", "at electron barriers under 0.20 eV the Fermi level is inside r²SCAN's own conduction band, whose electrons may hold the barrier up", "in all of its cells the two crystals have mixed, so the interface isn't abrupt: the barrier there is that of the mixed layer found, and not of the contact's own crystal and face, and the interface energy includes the heat of that reaction, as far as this thin cell and short search let it go", "the calculated gap is 0.2 to 0.4 eV narrower than the measured one"]}, "run_times": ["structure search with the learned potential PET-MAD, 4 runs (93 to 173 atoms): 548 to 1,361 s each on 16 vCPUs (AMD EPYC, Intel Xeon).", "r²SCAN relaxation in our DFT code, 3 runs (93 to 159 atoms): 178 to 761 s each on 16 vCPUs (AMD EPYC, Intel Xeon).", "r²SCAN single point in our DFT code (93 atoms): 913 s on 16 vCPUs (AMD EPYC).", "r²SCAN relaxation in our DFT code (173 atoms): 373 s on 60 vCPUs (AMD EPYC).", "r²SCAN single point in our DFT code, 3 runs (133 to 173 atoms): 96 to 278 s each on 60 vCPUs (AMD EPYC, Intel Xeon)."]}